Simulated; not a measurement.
{"property": "capture of carriers at a defect's level", "host": "monoclinic HfO₂", "formula": "HfO2", "space_group": "P2_1/c", "defect": "Al on a site of Hf next to an interstitial Cu", "symbol": "Al_Hf–Cu_i", "level": "(+2/+1)", "series": ["Capture at the levels of Al_Hf–Cu_i in monoclinic HfO₂", "Capture at the (+2/+1) level of Al_Hf in monoclinic HfO₂, alone and with a neighbouring defect", "Capture at the (+2/+1) level of Cu_i in monoclinic HfO₂, alone and with a neighbouring defect"], "method": "Every value is calculated by DFT, and not measured, in our plane-wave PAW DFT code. Each is under its method's name: the screened hybrid HSE06; DD-r²SCAN, which is r²SCAN with a share of 1/ε∞ = 0.22 of unscreened exact exchange; the middle-range hybrid HISS; or plain r²SCAN, whose gap is too narrow. The cell has 144 sites, on r²SCAN's lattice, with one mean-value k-point and smooth cutoffs centred on 510 eV (HSE06 and HISS) and 540 eV (DD-r²SCAN and r²SCAN). Each charge's start came from a search of many sites, shapes and spins in r²SCAN and HSE06, on an earlier build. HSE06 relaxed those starts. To find two states that a downhill path joins, one charge's structure is then given the other charge and relaxed. Each method relaxed both states at those spins, and followed each along the line through the minima, with closed shells kept unpolarised. Lower electronic states were searched for at both minima's structures, and not at the other points. The points take a looser SCF tolerance than the default, which moved a test's energy by under 0.2 meV. Where the carrier leaves its orbital on the defect, the difference of the two curves is extended as a straight line. Levels have Kumagai and Oba's correction (Phys. Rev. B 89, 195205), and count from that method's own band edges. The ions beyond the cell are added, as a second vibration that a point charge displaces, to the relaxation energies, Huang–Rhys factors, light, barriers and cross-sections. Cross-sections follow Alkauskas, Yan and Van de Walle (Phys. Rev. B 90, 075202), on each method's anharmonic curves. All take HSE06's electron–phonon coupling with the bands within 26 meV of the edge, uncorrected for the cell's charge, and a point charge's Sommerfeld factor at HSE06's harmonic mean mass. That analysis is by our own code. There is no spin–orbit coupling, dispersion term, vibrational entropy or narrowing of the gap by vibrations.", "lab_check": {"result": "This kind missed most of the marks that were set before it was compared with measurements. Only its levels passed. The figures are HSE06's, mostly for Si, Ge and GaN, and no gate oxide or silicon nitride was checked.", "levels": "Passed in HSE06 and DD-r²SCAN, and missed in the other two. 55 of 57 were found, and missed by 0.13 eV on average (10% of the gap), and by up to 0.67. DD-r²SCAN's missed by 0.13, HISS's by 0.18 and r²SCAN's by 0.28. Differences within a host missed by 0.14 eV, which is 90% of their mean size, though those over 0.2 eV had the right sign in 93% of pairs. The only three in oxides (Ga₂O₃ and ZnO) were all about 0.4 eV too shallow (34 to 71% of their depth). HSE06's gaps of GaN and AlN are 8% too narrow, and the other hybrids' 5 to 16% too wide. Oxides' gaps may be further off.", "relaxation_energies": "Missed. 20 were too large by 0.17 eV on average (53% of the measured mean), as an offset and not a factor, and the other hybrids' were larger still. In GaN about 0.07 eV of that comes from how the measured ones are defined. Changes within a host were good to 28%, and those over 0.1 eV had the right sign in 96% of pairs. Ten phonon energies were 37% too low, largely as they leave out the ions beyond the cell.", "light": "Missed. All 16 energies were too low, by 0.45 eV on average (17%; DD-r²SCAN's missed by 12% and HISS's by 11%) and by up to 1.3 in ZnO, though changes over 0.2 eV within a host all had the right sign. Ten widths in GaN were within 11% on average, but their order was unreliable.", "cross_sections": "Missed badly. 30 of 44 got a value. The 16 that release under three times their relaxation energy were off by a median factor of 10, and by up to 10⁵. The other 14 were off by a median factor of about 6,000, and by up to 10¹⁰ or more, nearly all too low, as were all 7 at attractive centres.", "barriers": "Missed. The cross-sections' own had a value for only 11, which missed by 0.02 eV on average, or as much as their size. Of the 16 classical barriers on the curves, 8 were under 0.1 eV, and the rest were 0.12 to 2.3 eV. So a high barrier or a small cross-section here doesn't show that the real capture is slow."}, "known_error": "A random sample, of 69 levels of 25 defects, was repeated in HSE06 in a cell about twice as large, at one k-point. In gaps over 2 eV the levels moved by 0.3% of the gap on average, the relaxation energies by 1.5% of their mean and the barriers by 5% of theirs. In narrower gaps those were 1.3%, 7% and 27%, the last mostly in a few cases. Cross-sections typically moved under twofold, but at worst by over 10⁵ (in Ge). By the later, fuller set of those repeats, about one in nine distances between the minima, and one in seven Huang–Rhys factors, moved by 10% or more. Searching 26 crossings in all coordinates changed their barriers by about 20% of their mean, and lowered 5 by over 0.1 eV. In a small cell, VASP's HSE06 repeated 172 sums of the two relaxation energies to 0.3% of their mean in the wider gaps, and to 0.5% in the narrower. In one more it ended in another electronic state, and was 55% higher. A barrier that rests on an extended curve is rough. Searching 61 defects again, with three times the random moves, found a lower state at 7 of their 183 stable charges (4%).", "definitions": "Q is the mass-weighted distance along the straight line from the higher charge's minimum (x = 0) to the lower's (x = 1). A charge's relaxation energy is its energy at the other's structure above its own minimum. Its phonon energy is from the cell's curvature along Q about that minimum, and its Huang–Rhys factor counts the phonons in its relaxation. A barrier on the curves is the least classical energy at which the two states meet, with the carrier at its band's edge. Tunnelling or a crossing off the line can make a real activation energy far lower, and a repulsive centre's field adds to it. Marcus's is (released − λ)²/4λ, for the mean relaxation energy λ, where the two are within twofold. A capture is inverted if it releases more than the final charge's relaxation energy. Light's energies are vertical ones, between the level and that band's edge. They're given where they lie in the gap and both charges keep the carrier on the defect, and don't show that it glows. A width is at half height, for a Gaussian. It takes one vibration along the line for all those in the cell, and so is narrower than they would give wherever soft and stiff ones both take part. A cross-section is for direct capture by many phonons alone, into one final structure, and is the coefficient over √(3kT/m), with the density-of-states mass. It leaves out capture through excited or hydrogen-like states, other vibrations, Auger capture and light, so a real one can be far larger. The carrier is taken to be in its band, though many oxides trap holes by themselves. A host's atom between the sites, with an empty site beside it, has sometimes just swung aside by about 1 Å, with its bonds whole. A small v is a vacancy.", "notes_with_values_in_HSE06_unless_they_name_another_method": ["In this host HSE06 traps a hole with no defect, about 0.11 eV from its band's edge. So a defect binds one only by as much as its level is deeper than that."], "band_gap_eV": {"HSE06": 5.72, "DD-r²SCAN": 6.58, "HISS": 6.58, "r²SCAN": 4.59}, "level_above_valence_band_eV": {"HSE06": 0.92, "DD-r²SCAN": 1.22, "HISS": 1.2, "r²SCAN": 0.61}, "distance_between_the_minima_u½Å": {"HSE06": 2.83, "DD-r²SCAN": 2.88, "HISS": 2.55, "r²SCAN": 2.61}, "longest_move_of_an_atom_Å": {"HSE06": 0.16, "DD-r²SCAN": 0.16, "HISS": 0.13, "r²SCAN": 0.13}, "part_of_each_relaxation_energy_from_ions_beyond_the_cell_eV": 0.28, "states": [{"charge": 2, "net_spin_μB": 0, "structure_in_HSE06": "One Al lies 0.49 Å from a 7-fold site of Hf, with 6 O at 1.84 to 2.18 Å and 1 Cu at 2.52 Å. One Cu lies between the sites, with 4 O at 1.79 to 1.83 Å, 1 Al at 2.52 Å and 1 Hf at 2.67 Å. Those two atoms are 2.52 Å apart.", "relaxation_energy_eV": {"HSE06": 1.09, "DD-r²SCAN": 1.13, "HISS": 1.22, "r²SCAN": 0.87}, "phonon_energy_meV": {"HSE06": 31, "DD-r²SCAN": 31, "HISS": 37, "r²SCAN": 30}, "Huang_Rhys_factor": {"HSE06": 29.0, "DD-r²SCAN": 31.0, "HISS": 29.0, "r²SCAN": 23.0}}, {"charge": 1, "net_spin_μB": 1, "structure_in_HSE06": "One Al lies 0.55 Å from a 7-fold site of Hf, with 5 O at 1.80 to 2.13 Å and 1 Cu at 2.49 Å. One Cu lies between the sites, with 5 O at 1.90 to 2.29 Å, 1 Al at 2.49 Å and 1 Hf at 2.69 Å. Those two atoms are 2.49 Å apart.", "relaxation_energy_eV": {"HSE06": 1.19, "DD-r²SCAN": 1.23, "HISS": 1.31, "r²SCAN": 1.02}, "phonon_energy_meV": {"HSE06": 30, "DD-r²SCAN": 30, "HISS": 35, "r²SCAN": 29}, "Huang_Rhys_factor": {"HSE06": 34.0, "DD-r²SCAN": 35.0, "HISS": 33.0, "r²SCAN": 29.0}}], "electron_capture": {"reaction": "Al_Hf–Cu_i(+2) + e⁻ → Al_Hf–Cu_i(+1)", "centre": "attractive", "energy_released_eV": {"HSE06": 4.8, "DD-r²SCAN": 5.36, "HISS": 5.38, "r²SCAN": 3.97}, "barrier_on_the_curves_eV": {"HSE06": "over 2.5", "DD-r²SCAN": "over 2.5", "HISS": "over 2.5"}, "Marcus's_barrier_eV": {"HSE06": "over 2.5", "DD-r²SCAN": "over 2.5", "HISS": "over 2.5", "r²SCAN": 2.43}, "emitted_light_eV": {"HSE06": 3.62, "DD-r²SCAN": 4.13, "HISS": 4.07, "r²SCAN": 2.95}, "its_width_at_0_K_eV": {"HSE06": 0.54, "DD-r²SCAN": 0.55, "HISS": 0.59, "r²SCAN": 0.51}, "absorbed_light_that_frees_the_carrier_eV": {"DD-r²SCAN": 6.49}, "doubts_on_the_cross_section": "In HSE06 the capture releases over three times its relaxation energy, where one vibration gives far too little, and other routes usually take over. An attractive centre often captures much faster through its hydrogen-like states.", "direct_multiphonon_cross_section_at_300_K_cm²": {"HSE06": "under 1e-24", "DD-r²SCAN": "under 1e-24", "HISS": "under 1e-24", "r²SCAN": "under 1e-24"}, "in_HSE06": {"coupling_eV_per_u½Å": 0.0052, "coupling_taken_at": "Al_Hf–Cu_i(+1)", "Sommerfeld_factor_at_300_K": 21.0}}, "hole_capture": {"reaction": "Al_Hf–Cu_i(+1) + h⁺ → Al_Hf–Cu_i(+2)", "centre": "repulsive", "energy_released_eV": {"HSE06": 0.92, "DD-r²SCAN": 1.22, "HISS": 1.2, "r²SCAN": 0.61}, "barrier_on_the_curves_eV": {"HSE06": 0.01, "DD-r²SCAN": 0.0, "HISS": 0.0, "r²SCAN": 0.02}, "Marcus's_barrier_eV": {"HSE06": 0.01, "DD-r²SCAN": 0.0, "HISS": 0.0, "r²SCAN": 0.03}, "emitted_light_eV": {"DD-r²SCAN": 0.09}, "absorbed_light_that_frees_the_carrier_eV": {"HSE06": 2.1, "DD-r²SCAN": 2.45, "HISS": 2.51, "r²SCAN": 1.63}, "direct_multiphonon_cross_section_at_300_K_cm²": {"HSE06": 1.5e-17, "DD-r²SCAN": 2.1e-17, "HISS": 1.6e-17, "r²SCAN": 8.7e-18}, "its_range_among_the_hybrids_in_decades": 0.1, "in_HSE06": {"coupling_eV_per_u½Å": 0.022, "coupling_taken_at": "Al_Hf–Cu_i(+2)", "Sommerfeld_factor_at_300_K": 0.0014, "coefficient_at_300_K_cm³_per_s": 1e-10, "cross_section_cm²": {"150 K": 2.4e-18, "450 K": 3.3e-17}, "its_activation_energy_near_300_K_eV": 0.06}}, "agreement_between_methods": {"the_level_lies": {"in the gap's lower half": "HSE06, DD-r²SCAN, HISS and r²SCAN"}, "the_lower_barrier_on_the_curves_is": {"the hole's": "HSE06, DD-r²SCAN, HISS and r²SCAN"}, "the_electron's_capture_is": {"inverted": "HSE06, DD-r²SCAN, HISS and r²SCAN"}, "the_hole's_capture_is": {"not inverted": "HSE06, HISS and r²SCAN", "inverted": "DD-r²SCAN"}, "range_of_λ_among_the_hybrids_as_percent_of_its_mean": 11}, "atoms_in_HSE06": {"orbital_that_takes_the_carrier": "By Löwdin's projections at x = 0.5 and one k-point, which can make like atoms differ, it has 39% on Cu1 (mostly d), 16% on O1 (mostly p), 13% on O3 (mostly p), 13% on O4 (mostly p) and 12% on O2 (mostly p), and 1% on the half of the atoms that is furthest from the defect.", "bonds_and_near_distances_that_change_most_Å_from_+2_to_+1": ["O8–Al1 2.184 → 2.460", "Hf2–O8 2.420 → 2.286", "O3–Cu1 1.823 → 1.943", "O4–Cu1 1.829 → 1.945", "O8–Cu1 2.399 → 2.288", "O1–Cu1 1.790 → 1.900"], "columns": "atom | place at x = 0, in Å from the defect's middle | move to x = 1, in Å | moments at x = 0 and 1, in μB | Bader charges likewise", "nearest_atoms": ["Al1 | 0.80 0.06 -0.97 | -0.10 0.08 -0.08 | 0.00 0.00 | 2.58 2.58", "Cu1 | -0.80 -0.06 0.97 | 0.12 -0.05 0.03 | 0.00 0.67 | 1.27 1.12", "O1 | -0.36 1.49 0.18 | 0.02 0.06 -0.04 | 0.00 0.09 | -1.24 -1.39", "O2 | -1.40 -1.59 1.75 | -0.04 -0.09 0.05 | 0.00 0.07 | -1.24 -1.34", "O3 | -0.90 -0.83 -0.68 | -0.01 -0.03 -0.10 | 0.00 0.08 | -1.30 -1.43", "O4 | -0.92 0.75 2.61 | 0.01 0.02 0.11 | 0.00 0.08 | -1.24 -1.34", "O5 | -0.03 0.78 -2.44 | -0.04 0.03 -0.09 | 0.00 0.00 | -1.46 -1.47", "O6 | 1.75 -1.33 -1.75 | -0.04 0.03 0.03 | 0.00 0.00 | -1.50 -1.50", "O7 | 2.19 1.22 -1.42 | -0.04 0.02 -0.03 | 0.00 0.00 | -1.51 -1.51", "O8 | 1.35 -1.09 0.80 | -0.02 -0.10 0.11 | 0.00 0.00 | -1.46 -1.42", "Hf1 | -2.87 -0.24 2.66 | 0.07 0.00 -0.02 | 0.00 0.00 | 2.74 2.74", "Hf2 | 0.32 -2.85 2.10 | -0.01 0.00 0.01 | 0.00 0.00 | 2.76 2.76"]}, "curves_in_HSE06": {"columns": "x | Q in u½Å | the cell's energy in eV above its own minimum, of Al_Hf–Cu_i(+2) | of Al_Hf–Cu_i(+1). Brackets mark a point that the curve leaves out, as one charge's electrons are changing their state there or before it, and a dash one that wasn't obtained.", "points": ["-1.50 | -4.24 | 2.633 | 6.406", "-1.14 | -3.22 | 1.426 | 4.521", "-0.77 | -2.19 | 0.622 | 3.010", "-0.40 | -1.13 | 0.156 | 1.815", "0.00 | 0.00 | 0.000 | 0.902", "0.25 | 0.71 | 0.055 | 0.499", "0.50 | 1.42 | 0.215 | 0.219", "0.75 | 2.12 | 0.467 | 0.054", "1.00 | 2.83 | 0.803 | 0.000", "1.40 | 3.97 | 1.482 | 0.136", "1.85 | 5.23 | (2.351) | 0.595", "2.30 | 6.52 | (3.288) | 1.398", "2.78 | 7.88 | – | 2.599"]}, "host_crystal": {"primitive_cell_Å": ["5.1136 0.0000 -0.0068", "0.0000 5.1816 0.0000", "-0.8647 0.0000 5.2237"], "supercell_matrix": [[-1, 2, -1], [1, 2, 1], [2, -1, -1]], "nearest_image_Å": 12.4, "means_over_directions_in_r²SCAN": {"optical_permittivity": 4.55, "static_permittivity": 17.6, "mean_longitudinal_optical_phonon_meV": 83}, "masses_of_one_band_and_valley_in_HSE06": {"electron": {"density_of_states": 1.6, "harmonic_mean": 1.3}, "hole": {"density_of_states": 3.1, "harmonic_mean": 2.7}}}, "run_times": ["HSE06 relaxation and search for lower electronic states in our DFT code, 3 runs (145 atoms): 33 to 41 s each on one H100.", "HSE06 in our DFT code: both charges' relaxations, the points of both curves, and the searches for lower electronic states (145 atoms): 262 s on one H100.", "HSE06 relaxation of the perfect supercell, and band edges in the primitive cell, in our DFT code (144 atoms): 19 s on one H200.", "HSE06 electron–phonon couplings with the band edges in our DFT code (145 atoms): 174 s on one H100.", "DD-r²SCAN in our DFT code: both charges' relaxations, the points of both curves, and the searches for lower electronic states (145 atoms): 360 s on one H100.", "DD-r²SCAN relaxation of the perfect supercell, and band edges in the primitive cell, in our DFT code (144 atoms): 17 s on one H200.", "HISS in our DFT code: both charges' relaxations, the points of both curves, and the searches for lower electronic states (145 atoms): 323 s on one H100.", "HISS relaxation of the perfect supercell, and band edges in the primitive cell, in our DFT code (144 atoms): 49 s on one H200.", "r²SCAN in our DFT code: both charges' relaxations, the points of both curves, and the searches for lower electronic states (145 atoms): 1,809 s on 32 vCPUs (Intel Xeon 6975P-C).", "r²SCAN relaxation of the perfect supercell, and band edges in the primitive cell, in our DFT code (144 atoms): 20 s on 32 vCPUs (AMD EPYC)."]}